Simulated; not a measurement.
{"formula": "LaRhO3", "space_group": "Pnma", "property": "relaxed structure and ground state", "method": {"name": "PBEsol", "program": "dft", "in_general": "The crystal is relaxed with density functional theory in a plane-wave PAW code, using PBEsol, a GGA functional, with spin. DFT starts from a learned potential's guess (PET-MAD or PET-OMat) where that lies near the starting structure, and from the starting structure too where the guess goes far. A few collinear magnetic orders are tried wherever a moment survives, and the relaxation keeps the starting symmetry unless such an order lowers it. All this is at 0 K, for perfectly ordered crystals, without zero-point energy, spin–orbit coupling, a Hubbard U or long-range dispersion forces."}, "values": {"volume_Å3_per_atom": 12.26, "density_g_per_cm3": 7.85, "formation_energy_eV_per_atom": -2.201, "band_gap_eV": 0.55, "least_direct_gap_eV": 0.57, "magnetic_order": "none"}, "structure": {"cell": {"a": 5.77, "b": 7.831, "c": 5.426}, "sites": [["La", "4c", 0.069, 0.25, 0.4802], ["Rh", "4a", 0, 0, 0], ["O", "4c", 0.4754, 0.25, 0.5996], ["O", "8d", 0.199, 0.5497, 0.6905]], "relaxed_in": "PBEsol", "starting_structure": "a measured one from the Crystallography Open Database", "before_relaxation": {"space_group": "Pnma", "cell": {"a": 5.7, "b": 7.897, "c": 5.524}, "sites": [["La", "4c", 0.057, 0.25, 0.486], ["Rh", "4a", 0, 0, 0], ["O", "4c", 0.4796, 0.25, 0.5918], ["O", "8d", 0.2022, 0.5475, 0.697]]}}, "measured": ["Measured at 294 K: a = 5.700 Å, b = 7.897 Å and c = 5.524 Å (Macquart et al., Crystal Growth & Design, 2006; COD 4511446). The relaxed volume is 1.4% smaller. In the measured cell, the relaxed fractional coordinates put every atom within 0.08 Å of its measured place."], "notes_on_the_results": {"notes": ["Relaxed LaRhO₃: space group Pnma, 20 atoms in the primitive cell, 12.26 Å³ per atom, 7.85 g/cm³", "Neighbours: La has 8 O at 2.34 to 2.72 Å [1 more O at 3.19 Å]. Rh has 6 O (2 at 2.04, 2 at 2.06 and 2 at 2.07 Å) [RhO₆ octahedron]. O1 has 2 Rh at 2.04 Å (148° apart) and 2 La at 2.34 and 2.43 Å. O2 has 2 Rh at 2.06 and 2.07 Å (147° apart) and 3 La (1 at 2.39, 1 at 2.59 and 1 at 2.72 Å). The shortest La–Rh distance is 3.17 Å, La–La 3.82 Å and Rh–Rh 3.92 Å.", "Formation energy: −2.201 eV per atom, from double hcp La (space group P6_3/mmc), fcc Rh (space group Fm-3m) and O₂ molecules.", "Magnetism: no moments survive from a start with parallel spins.", "Band gap (PBEsol): 0.55 eV, indirect, from Γ to a point near k = (0, 0.33, 0). At their nearest, the two edges' k-points lie 0.27 Å⁻¹ apart. The least direct gap is 0.57 eV, at Γ. Here k is in the reciprocal axes of the conventional cell."]}, "run_times": {"this_calculation": ["PBEsol single point, 3 runs (20 atoms): from 13 s (160 k-points) to 22 s (36 k-points, spin-polarised) on 4 vCPUs, summing to 51 s.", "PBEsol relaxation (20 atoms, 72 k-points, 6 steps): 17 s on 4 vCPUs (AMD EPYC).", "PBEsol single point with band energies (20 atoms, 96 k-points, bands at 117 k-points): 8 s on 16 vCPUs (AMD EPYC).", "PBEsol single point with band energies (20 atoms, 96 k-points, bands at 11 k-points): 29 s on 4 vCPUs (Intel Xeon).", "Together these used 8.6 vCPU-minutes."]}}